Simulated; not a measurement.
{"formula": "FeSb2O3Br2", "space_group": "P-1", "property": "magnetic ground state among collinear orders", "method": {"name": "r²SCAN+U+rVV10 (U = 2.5 eV on Fe)", "program": "dft", "known_error": "On oxides and halides with a U in our tests, it told rightly whether a magnet has a net moment or is an antiferromagnet in 158 of 184, missed measured ordered moments by 0.3 μB on average, and gave an order to 10 of 11 that really have none. Its competing phases and elements may have used any of our builds. Put on one zero, their energies agreed within 0.13 meV per atom in nine of ten, but about one magnetic run in fifty ended in another state."}, "notes": ["The moments are spins alone, and a site's is that within a sphere whose radius is about 0.4 of its atom's shortest bond.", "A label such as O1 counts that element's sites, in the structure's order.", "The values with spin–orbit coupling rest on a further run, with no atom moved and the spins started along c. All the others leave it out.", "In our tests on oxides, the gap in r²SCAN with a U missed measured ones by 0.5 eV on average, and was about as often too wide as too narrow."], "caution": "Some of these results are doubtful; see the notes after them.", "values": {"magnetic_order": "antiferromagnetic", "kind_of_order_is_decided_in_this_method": true, "net_moment_μB_per_formula_unit": 0.0, "site_moments_μB": {"Fe": [3.41, -3.41], "O1": [0.05, -0.05]}, "with_spin_orbit": {"sizes_of_spin_moments_μB": {"Fe": 3.41}}, "without_it_on_the_same_k_points": {"sizes_of_spin_moments_μB": {"Fe": 3.41}}, "list_of_orders": [{"order": "the ground state's order (spins opposed in none of the Fe–Fe pairs at 3.40 Å, none at 4.63 Å, all at 5.36 Å and none at 7.82 Å)", "energy_meV_per_magnetic_atom": -2.6}, {"order": "spins opposed in all of the Fe–Fe pairs at 3.40 Å, all at 4.63 Å, none at 5.36 Å and all at 7.82 Å", "energy_meV_per_magnetic_atom": -2.5}, {"order": "spins opposed in all of the Fe–Fe pairs at 3.40 Å, all at 4.63 Å, none at 5.36 Å and none at 7.82 Å", "energy_meV_per_magnetic_atom": -2.1}, {"order": "spins opposed in none of the Fe–Fe pairs at 3.40 Å, none at 4.63 Å, all at 5.36 Å and all at 7.82 Å", "energy_meV_per_magnetic_atom": -2.0}, {"order": "parallel spins", "energy_meV_per_magnetic_atom": 0}]}, "structure": {"cell": {"a": 5.359, "b": 8.002, "c": 7.822, "alpha": 89.14, "beta": 80.83, "gamma": 83.06}, "sites": [["Fe", "2i", 0.0198, 0.2873, 0.4789], ["Sb", "2i", 0.4016, 0.9761, 0.7002], ["Sb", "2i", 0.4321, 0.5284, 0.7094], ["O", "2i", 0.2721, 0.4644, 0.489], ["O", "2i", 0.2786, 0.7593, 0.6401], ["O", "2i", 0.2883, 0.0821, 0.4829], ["Br", "2i", 0.1545, 0.7784, 0.2046], ["Br", "2i", 0.2507, 0.292, 0.1282]], "relaxed_in": "r²SCAN+U+rVV10 (U = 2.5 eV on Fe)", "starting_structure": "a guess, made by putting other elements into another crystal's structure, and relaxing or resizing it with learned potentials"}, "ground_state": {"method": "r²SCAN+U+rVV10", "program": "dft", "energy_above_hull_meV_per_atom": 0}, "notes_on_the_results": {"notes": ["By their coarse meshes of k-points, the list's energies can be several meV off.", "Spins are parallel out to 4.63 Å, and opposed in all of the Fe–Fe pairs at 5.36 Å and in all at 6.13 Å. The spins form alternating (100) layers, 5.3 Å apart.", "This is the lowest state found from 22 collinear starts. The list's distances and energies, per Fe, are from rougher runs with fewer k-points, on the structure relaxed from parallel spins. With the full k-points, and relaxed only where that promised a gain, this state lies 2.6 meV per Fe below parallel spins. Relaxing this order promised next to no gain, so its structure is the one to which the parallel start relaxed. The list leaves out further states, from −1.7 up.", "The electrons with a U may settle in several states, and this is the lowest that a search found in this cell."]}}